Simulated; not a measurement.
{"formula": "C14H14CdN6O3S2", "space_group": "C2/c", "property": "relaxed structure and formation energy", "method": {"name": "r²SCAN+rVV10", "program": "dft", "known_error": "On molecular and organic crystals with hydrogen in our tests, none with a Hubbard U, it put 14 formation energies 0.1 eV per atom below their measured enthalpies, and made volumes 5% too small, on average. Its competing phases and elements may have used any of our builds. Put on one zero, their energies agreed within 0.13 meV per atom in nine of ten, but about one magnetic run in fifty ended in another state."}, "notes": ["The hull is built from a list of measured and predicted phases of these elements, in the same method. Most of those were relaxed by a learned potential and then loosely by DFT, which in a few left the potential's cell as it was.", "The formation energy leaves out zero-point energy, which matters with so much hydrogen, and in our tests those of compounds rich in N–H bonds lay 0.06 to 0.19 eV per atom below their measured enthalpies.", "An organic compound can lie far above the hull and still keep, since its bonds change only over high barriers.", "The groups are judged by their atoms' distances, and leave out bonds to metals.", "A label such as C1 counts that element's sites, in the structure's order.", "The formation energy is relative to hcp Cd, graphite, O₂ molecules, N₂ molecules, H₂ molecules and orthorhombic S₈.", "Our list of phases has no other structure of this formula, so none was compared.", "The gap in r²SCAN+rVV10 is typically 20 to 30% too narrow, by our tests."], "values": {"formation_energy_eV_per_atom": -0.218, "energy_above_hull_meV_per_atom": 192, "cohesive_energy_eV_per_atom": 4.85, "band_gap_eV": 3.15, "gap_is_direct": true, "least_direct_gap_eV": 3.15, "density_g_per_cm3": 1.89, "volume_Å3_per_atom": 10.8, "magnetic_order": "none", "covalent_groups_of_non_metals_per_formula_unit": {"C6H6N2O": 2, "CNS": 2, "H2O": 1}, "dimensions_of_bonding": 2, "is_polar": false, "nearest_neighbours_Å": {"O–H": 0.97, "N–H": 1.01, "C–H": 1.08, "C–N": 1.17, "C–O": 1.24, "C–C": 1.38, "C–S": 1.63, "Cd–N": 2.31}, "neighbours": {"Cd": "4 N (2 at 2.31 and 2 at 2.33 Å) and 2 S at 2.76 Å [CdN₄S₂ octahedron, angles 87 to 93°]", "C1": "1 O at 1.24 Å, 1 N at 1.33 Å and 1 C at 1.49 Å", "C2 and C4": "1 H at 1.08 Å and 2 C at 1.38 to 1.39 Å (C–C–C 119°)", "C3": "3 C (2 at 1.39 and 1 at 1.49 Å)", "C5 and C6": "1 H at 1.08 Å, 1 N at 1.34 Å and 1 C at 1.38 to 1.39 Å (N–C–C 122 to 123°)", "C7": "1 N at 1.17 Å and 1 S at 1.63 Å (N–C–S 179°)", "O1": "2 H at 0.97 Å (105° apart)", "O2": "1 C at 1.24 Å", "N1": "2 H at 1.01 and 1.02 Å (120° apart) and 1 C at 1.33 Å", "N2": "2 C at 1.34 Å (119° apart) and 1 Cd at 2.33 Å", "N3": "1 C at 1.17 Å and 1 Cd at 2.31 Å (C–N–Cd 154°)", "H1": "1 O at 0.97 Å, facing 1 O at 1.80 Å (O–H···O 176°)", "H2, H4, H6 and H7": "1 C at 1.08 Å", "H3": "1 N at 1.02 Å, facing 1 O at 1.87 Å (N–H···O 171°)", "H5": "1 N at 1.01 Å, facing 1 S at 2.74 Å (N–H···S 160°)", "S": "1 C at 1.63 Å and 1 Cd at 2.76 Å (C–S–Cd 97°)"}, "lowest_mixture_of_other_formulas": [{"formula": "NH4CH2O2N", "space_group": "Ibam", "share_of_atoms": 0.412, "formation_energy_eV_per_atom": -0.731, "structure_is_from": "the Materials Project"}, {"formula": "C", "share_of_atoms": 0.283}, {"formula": "C3H6N6", "space_group": "P2_1/c", "share_of_atoms": 0.146, "formation_energy_eV_per_atom": -0.23}, {"formula": "(NH4)2S5", "space_group": "P2_1/c", "share_of_atoms": 0.062, "formation_energy_eV_per_atom": -0.3, "structure_is_from": "the Materials Project"}, {"formula": "CdS", "space_group": "P6_3mc", "share_of_atoms": 0.05, "formation_energy_eV_per_atom": -0.786, "structure_is_from": "the Materials Project"}, {"formula": "(NH4)2S", "space_group": "Fm-3m", "share_of_atoms": 0.046, "formation_energy_eV_per_atom": -0.377, "structure_is_from": "OQMD"}], "energy_above_that_mixture_meV_per_atom": 192}, "structure": {"cell": {"a": 23.991, "b": 9.787, "c": 7.382, "beta": 94.31}, "sites": [["Cd", "4c", 0.25, 0.25, 0], ["C", "8f", 0.0548, 0.1322, 0.3857], ["C", "8f", 0.0738, 0.3736, 0.3104], ["C", "8f", 0.0898, 0.2371, 0.3022], ["C", "8f", 0.1064, 0.4725, 0.236], ["C", "8f", 0.1382, 0.2061, 0.2181], ["C", "8f", 0.154, 0.4327, 0.1554], ["C", "8f", 0.2156, 0.0742, 0.6163], ["O", "4e", 0, 0.6496, 0.25], ["O", "8f", 0.0142, 0.1692, 0.4693], ["N", "8f", 0.0673, 0, 0.3702], ["N", "8f", 0.1696, 0.3015, 0.1461], ["N", "8f", 0.2398, 0.0204, 0.0642], ["H", "8f", 0.0062, 0.2901, 0.6488], ["H", "8f", 0.0363, 0.4018, 0.3745], ["H", "8f", 0.0409, 0.0679, 0.9252], ["H", "8f", 0.094, 0.4213, 0.74], ["H", "8f", 0.0985, 0.0351, 0.7982], ["H", "8f", 0.1534, 0.1023, 0.2086], ["H", "8f", 0.181, 0.4939, 0.5956], ["S", "8f", 0.1809, 0.204, 0.6897]], "relaxed_in": "r²SCAN+rVV10", "before_relaxation": {"source": "a measured one from the Crystallography Open Database", "space_group": "C2/c", "cell": {"a": 24.29, "b": 9.863, "c": 7.617, "beta": 92.67}, "sites": [["Cd", "4c", 0.25, 0.25, 0], ["C", "8f", 0.056, 0.1343, 0.3906], ["C", "8f", 0.0746, 0.3736, 0.3109], ["C", "8f", 0.091, 0.2385, 0.3056], ["C", "8f", 0.106, 0.4709, 0.2337], ["C", "8f", 0.1388, 0.2088, 0.2223], ["C", "8f", 0.1531, 0.4319, 0.1521], ["C", "8f", 0.2172, 0.0727, 0.6231], ["O", "4e", 0, 0.6555, 0.25], ["O", "8f", 0.0158, 0.1708, 0.4717], ["N", "8f", 0.0687, 0.0046, 0.3763], ["N", "8f", 0.1696, 0.303, 0.1454], ["N", "8f", 0.2391, 0.0221, 0.0701], ["H", "8f", 0.0059, 0.2936, 0.6466], ["H", "8f", 0.0417, 0.3985, 0.368], ["H", "8f", 0.047, 0.0632, 0.9198], ["H", "8f", 0.0957, 0.4352, 0.7377], ["H", "8f", 0.1006, 0.0275, 0.8309], ["H", "8f", 0.1504, 0.1159, 0.2177], ["H", "8f", 0.1749, 0.4999, 0.5984], ["S", "8f", 0.1846, 0.2053, 0.6988]]}}, "measured": ["Measured at an unlisted temperature: a = 24.290 Å, b = 9.863 Å, c = 7.617 Å and β = 92.67° (Yang et al., Journal of the Chemical Society, Dalton Transactions, 2001; COD 7702518). The relaxed volume is 5.2% smaller. In the measured cell, the relaxed fractional coordinates put every atom but H within 0.12 Å of its measured place, and every H within 0.27 Å. A measured place of H is often rough, above all where it was found with X-rays, which hardly see H and put it too near the atom that it is bonded to."], "notes_on_the_results": {"notes": ["DFT reaches this structure both by itself and after a learned potential has taken the relaxation's first steps. No distortion of lower symmetry was looked for, except any that an order of spins or orbitals brings, so the crystal may be unstable against one.", "Its volume ends 5% smaller than in the measured structure from which it began. The calculation leaves out thermal and zero-point expansion.", "The strongest bonds, judged by their lengths, form layers and separate H₂O groups, and the shortest contact between those is O–H at 1.80 Å. Between atoms other than H it is O–O at 2.77 Å.", "No moments survive from a start with parallel spins.", "The band gap is direct, at a point near k = (0.57, 0, −0.39). The valence bands are as high at a point near k = (0.11, 0.07, −0.38), to within 0.01 eV. Here k is in the reciprocal axes of the conventional cell."]}, "run_times": {"relaxation_and_ground_state": ["The learned potential PET-MAD, first guess at the structure, which DFT may not use (80 atoms): 38 s on 4 vCPUs (AMD EPYC).", "r²SCAN+rVV10 single point, 2 runs (80 atoms, 15 k-points, spin-polarised): 18 s each on 16 vCPUs (AMD EPYC).", "r²SCAN+rVV10 relaxation, 5 runs (80 atoms): from 13 s (15 k-points, 2 steps) to 43 s (15 k-points, 13 steps) on 16 vCPUs (AMD EPYC), summing to 2.0 min.", "r²SCAN+rVV10 single point with band energies, 3 runs (80 atoms, 15 k-points): from 18 s (bands at 22 k-points) to 32 s (bands at 59 k-points) on 16 vCPUs (AMD EPYC), summing to 70 s.", "Together these used 63 vCPU-minutes."]}}